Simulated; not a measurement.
{"formula": "Tl2U2TiSe6", "space_group": "C2/m", "property": "magnetic ground state among collinear orders", "method": {"name": "r²SCAN+rVV10", "program": "dft", "known_error": "On compounds of Ce, Yb and the actinides in our tests, it told rightly whether a magnet has a net moment or is an antiferromagnet in 29 of 41, and gave moments to 30 of 43 that have no magnetic order. Its competing phases and elements may have used any of our builds. Put on one zero, their energies agreed within 0.13 meV per atom in nine of ten, but about one magnetic run in fifty ended in another state."}, "notes": ["The moments are spins alone, and a site's is that within a sphere whose radius is about 0.4 of its atom's shortest bond.", "A label such as Se1 counts that element's sites, in the structure's order.", "The values with spin–orbit coupling rest on a further run, with no atom moved and the spins started along c. All the others leave it out. A small change in an actinide's spin doesn't show that the coupling matters little.", "The polarisation is averaged over about 0.1 eV.", "A partly filled 5f shell has several states in r²SCAN, and a calculation can end in one that is up to 0.1 eV per atom above the lowest, with another gap and another ranking of the magnetic orders.", "The moments on uranium are the spins alone, without the orbital moment, which opposes the spin and is usually as large or larger. The real moments on uranium, and their order, may be quite different, or they may vanish.", "Without a U, r²SCAN+rVV10 can turn an insulating sulfide or selenide with moments into a metal, as r²SCAN did GaV₄S₈ in our tests, though most such metals had no gap in HSE06 either.", "r²SCAN+rVV10 can give a metal moments that are too large, or that the real one lacks, and can choose the wrong order."], "caution": "Some of these results are doubtful; see the notes after them.", "structure": {"cell": {"a": 7.035, "b": 11.928, "c": 8.082, "beta": 107.25}, "sites": [["Tl", "4g", 0, 0.1715, 0], ["U", "4h", 0, 0.3306, 0.5], ["Ti", "2c", 0, 0, 0.5], ["Se", "4i", 0.2416, 0, 0.3013], ["Se", "8j", 0.2306, 0.1553, 0.7049]], "relaxed_in": "r²SCAN+rVV10", "starting_structure": "a calculated one from the Alexandria database"}, "values": {"magnetic_order": "ferromagnetic", "kind_of_order_is_decided_in_this_method": false, "net_moment_μB_per_formula_unit": 6.0, "magnetisation_T": 0.22, "site_moments_μB": {"U": 2.3, "Ti": 0.93, "Se1": -0.07, "Se2": -0.06}, "spin_polarisation_at_fermi_level_percent": 100, "whole_band_gap_of_the_insulating_spin_eV": 1.95, "with_spin_orbit": {"sizes_of_spin_moments_μB": {"U": 2.14, "Ti": 0.95}, "net_spin_moment_μB_per_formula_unit": 5.77}, "without_it_on_the_same_k_points": {"sizes_of_spin_moments_μB": {"U": 2.3, "Ti": 0.91}, "net_spin_moment_μB_per_formula_unit": 6.0}, "list_of_orders": [{"order": "parallel spins", "energy_meV_per_magnetic_atom": 0}, {"order": "spins opposed in none of the Ti–U pairs at 3.94 Å, none of the U–U pairs at 4.01 Å and all at 8.03 Å", "energy_meV_per_magnetic_atom": 0.9}, {"order": "spins opposed in none of the Ti–U pairs at 3.94 Å, half of the U–U pairs at 4.01 Å and none at 8.03 Å", "energy_meV_per_magnetic_atom": 22}, {"order": "spins opposed in all of the Ti–U pairs at 3.94 Å, all of the U–U pairs at 4.01 Å and none at 8.03 Å", "energy_meV_per_magnetic_atom": 63}, {"order": "Ti opposed to U (spins opposed in all of the Ti–U pairs at 3.94 Å, none of the U–U pairs at 4.01 Å and none at 8.03 Å) (0.7 μB on Ti)", "energy_meV_per_magnetic_atom": 66}]}, "ground_state": {"method": "r²SCAN+rVV10", "program": "dft", "energy_above_hull_meV_per_atom": 51}, "notes_on_the_results": {"notes": ["By their coarse meshes of k-points, the list's energies can be several meV off.", "The magnetic order is undecided, since the lowest states are too close to rank with confidence. One of them has opposed spins and no net moment, and the values are for another.", "No state is clearly lower than this one, of those found from 14 collinear starts. The list's distances and energies, per U or Ti atom, are from rougher runs with fewer k-points, on the structure relaxed from parallel spins. With the two compared states relaxed and with the full k-points, the best other state lies 0.1 meV per U or Ti atom lower. That is so slight that parallel spins are shown by convention. The list leaves out further states, from +48 up.", "It is a half-metal, with its gap in the minority spin. r²SCAN puts the filled 5f levels of uranium too high and the empty ones too low, which can close a gap, and then makes its magnetic order and spin polarisation unreliable."]}}